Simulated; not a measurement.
{"formula": "C16H20CoMo6N6O22", "space_group": "P-1", "property": "one free layer's structure and bands, and the energy to peel it off the crystal", "method": {"name": "r²SCAN+rVV10, with HSE06 for the gap that is marked so", "program": "dft", "known_error": "Layers with moments or a Hubbard U are all but untested against measurement, and in our tests of r²SCAN+rVV10 on others its exfoliation energies lay within the wide scatter of measurements for three crystals and 35% under the one measurement for a fourth, the gaps of 11 monolayers were on average a fifth narrower than tunnelling spectra give on a substrate (which itself narrows them), and the ionisation energies of three dichalcogenides were within 0.15 eV of the usual values on a substrate, so that with the narrow gaps their affinities came out 0.4 to 0.6 eV too large, while wide-gap BN's ionisation energy was 1.5 eV too small. Those tests were all without HSE06."}, "notes": ["The layers touch through hydrogen atoms and may be held by hydrogen bonds, which hold none of the crystals in our tests.", "Here k is in the reciprocal vectors of the layer's cell.", "The layer's values leave out spin–orbit coupling.", "The free layer keeps the order of spins that it has within the crystal, and no other was tried.", "The shortest contact between the crystal's layers is O–H.", "The layer was relaxed with about 14 Å of vacuum between its images, keeping its symmetry, and wasn't tested for distortions or unstable vibrations. Its cell is converged to about 0.3% by its stress, with any steps made between relaxations in fixed cells.", "The space group and the ground state are the bulk crystal's, as are the sizes of the errors in the later notes, though their warnings about the method hold for the layer too.", "The remaining notes are on the crystal's structure and ground state.", "Without a U, the gap in r²SCAN+rVV10 of a compound with moments on an open d shell can be several times too narrow.", "r²SCAN+rVV10 can choose the wrong magnetic order, or give one to a crystal that really has none."], "caution": "Some of these results are doubtful; see the notes after them.", "structure": {"free_layer": {"layer_group_in_its_standard_setting": "p-1", "cell": {"a": 7.596, "b": 10.211, "gamma": 92.29}, "columns": ["element", "x", "y", "height_Å", "moment_within_its_sphere_μB"], "atoms": [["Co", 0.0, 0.0, 0.0, 2.58], ["Mo", 0.2559, 0.5885, -1.797, 0.0], ["Mo", 0.9789, 0.35, -0.924, 0.0], ["Mo", 0.4798, 0.3398, -0.774, 0.0], ["Mo", 0.5202, 0.6602, 0.774, 0.0], ["Mo", 0.0211, 0.65, 0.924, 0.0], ["Mo", 0.7441, 0.4115, 1.797, 0.0], ["C", 0.4632, 0.5841, -5.236, 0.0], ["C", 0.5178, 0.7031, -4.723, 0.0], ["C", 0.6953, 0.4803, -4.144, 0.0], ["C", 0.6612, 0.7108, -3.836, 0.0], ["C", 0.7537, 0.5969, -3.594, 0.0], ["C", 0.6319, 0.9544, -3.235, 0.0], ["C", 0.7051, 0.8316, -3.155, 0.0], ["C", 0.7232, 0.0315, -2.3, 0.0], ["C", 0.2768, 0.9685, 2.3, 0.0], ["C", 0.2949, 0.1684, 3.155, 0.0], ["C", 0.3681, 0.0456, 3.235, 0.0], ["C", 0.2463, 0.4031, 3.594, 0.0], ["C", 0.3388, 0.2892, 3.836, 0.0], ["C", 0.3047, 0.5197, 4.144, 0.0], ["C", 0.4822, 0.2969, 4.723, 0.0], ["C", 0.5368, 0.4159, 5.236, 0.0], ["O", 0.246, 0.5127, -3.323, 0.0], ["O", 0.952, 0.3183, -2.578, 0.01], ["O", 0.5168, 0.3052, -2.421, 0.0], ["O", 0.2601, 0.7543, -2.152, 0.0], ["O", 0.0155, 0.5586, -1.184, 0.0], ["O", 0.4875, 0.5593, -1.177, 0.0], ["O", 0.2279, 0.996, -1.135, 0.03], ["O", 0.2391, 0.3853, -0.835, 0.0], ["O", 0.7402, 0.3716, -0.457, 0.0], ["O", 0.9995, 0.1954, -0.197, 0.04], ["O", 0.4554, 0.1887, -0.034, 0.0], ["O", 0.5446, 0.8114, 0.034, 0.0], ["O", 0.0005, 0.8046, 0.197, 0.04], ["O", 0.2598, 0.6284, 0.457, 0.0], ["O", 0.7609, 0.6147, 0.835, 0.0], ["O", 0.7721, 0.004, 1.135, 0.03], ["O", 0.5125, 0.4407, 1.177, 0.0], ["O", 0.9845, 0.4414, 1.184, 0.0], ["O", 0.7399, 0.2457, 2.152, 0.0], ["O", 0.4832, 0.6948, 2.421, 0.0], ["O", 0.048, 0.6817, 2.578, 0.01], ["O", 0.754, 0.4873, 3.323, 0.0], ["N", 0.5522, 0.4764, -4.94, 0.0], ["N", 0.8327, 0.842, -2.209, 0.0], ["N", 0.8436, 0.9614, -1.677, 0.03], ["N", 0.1564, 0.0386, 1.677, 0.03], ["N", 0.1673, 0.158, 2.209, 0.0], ["N", 0.4478, 0.5236, 4.94, 0.0], ["H", 0.3466, 0.5697, -5.841, 0.0], ["H", 0.4978, 0.3876, -5.176, 0.0], ["H", 0.4411, 0.7877, -4.925, 0.0], ["H", 0.7567, 0.389, -3.93, 0.0], ["H", 0.5245, 0.9832, -3.857, 0.0], ["H", 0.8646, 0.5948, -2.914, 0.0], ["H", 0.7075, 0.1329, -2.048, 0.0], ["H", 0.9051, 0.7716, -1.781, 0.0], ["H", 0.2631, 0.9093, -1.437, 0.0], ["H", 0.3293, 0.0443, -0.755, 0.0], ["H", 0.6707, 0.9557, 0.755, 0.0], ["H", 0.7369, 0.0907, 1.437, 0.0], ["H", 0.0949, 0.2284, 1.781, 0.0], ["H", 0.2925, 0.8671, 2.048, 0.0], ["H", 0.1354, 0.4052, 2.914, 0.0], ["H", 0.4755, 0.0168, 3.857, 0.0], ["H", 0.2433, 0.611, 3.93, 0.0], ["H", 0.5589, 0.2123, 4.925, 0.0], ["H", 0.5022, 0.6124, 5.176, 0.0], ["H", 0.6534, 0.4303, 5.841, 0.0]], "relaxed_in": "r²SCAN+rVV10"}, "bulk_crystal": {"cell": {"a": 7.59, "b": 9.994, "c": 10.152, "alpha": 106.77, "beta": 92.26, "gamma": 99.19}, "sites": [["Co", "1a", 0, 0, 0], ["Mo", "2i", -0.004, 0.0954, 0.3803], ["Mo", "2i", 0.3043, 0.1949, 0.6433], ["Mo", "2i", 0.5059, 0.9257, 0.642], ["C", "2i", 0.1603, 0.7199, 0.8872], ["C", "2i", 0.1685, 0.6069, 0.3022], ["C", "2i", 0.1851, 0.6418, 0.0689], ["C", "2i", 0.2195, 0.6133, 0.9306], ["C", "2i", 0.2152, 0.5373, 0.3932], ["C", "2i", 0.2245, 0.5698, 0.1685], ["C", "2i", 0.3243, 0.4603, 0.1316], ["C", "2i", 0.3704, 0.3965, 0.2277], ["O", "2i", -0.0018, 0.728, 0.5912], ["O", "2i", 0.0109, 0.0301, 0.2029], ["O", "2i", 0.0468, 0.1264, 0.5974], ["O", "2i", 0.2537, 0.96, 0.6198], ["O", "2i", 0.2586, 0.0882, 0.4101], ["O", "2i", 0.2613, 0.1009, 0.0154], ["O", "2i", 0.3173, 0.2371, 0.821], ["O", "2i", 0.3336, 0.3546, 0.6074], ["O", "2i", 0.4249, 0.7513, 0.6255], ["O", "2i", 0.4508, 0.9953, 0.1832], ["O", "2i", 0.4808, 0.8736, 0.4043], ["N", "2i", 0.0929, 0.8082, 0.9904], ["N", "2i", 0.1074, 0.7587, 0.0989], ["N", "2i", 0.3162, 0.4365, 0.355], ["H", "2i", 0.0697, 0.8143, 0.1907], ["H", "2i", 0.09, 0.6897, 0.3372], ["H", "2i", 0.1617, 0.7362, 0.7867], ["H", "2i", 0.1759, 0.5604, 0.4972], ["H", "2i", 0.2759, 0.5257, 0.8692], ["H", "2i", 0.3039, 0.1364, 0.9398], ["H", "2i", 0.351, 0.0564, 0.0497], ["H", "2i", 0.3497, 0.3884, 0.4269], ["H", "2i", 0.3658, 0.4237, 0.0285], ["H", "2i", 0.4507, 0.3144, 0.2078]], "relaxed_in": "r²SCAN+rVV10", "starting_structure": "a measured one from the Crystallography Open Database"}}, "values": {"exfoliation_energy_meV_per_Å2": 38.8, "exfoliation_energy_meV_per_atom": 42, "layer_band_gap_eV": 1.23, "layer_gap_is_direct": null, "layer_least_direct_gap_within_one_spin_eV": 1.24, "layer_least_direct_gap_at": "k = (0.5, 0)", "layer_band_gap_hse06_eV": 2.75, "layer_ionisation_energy_eV": 3.8, "layer_electron_affinity_eV": 2.57, "layer_magnetic_order": "ferromagnetic", "layer_net_moment_μB_per_formula_unit": 3.0, "layer_thickness_between_outermost_nuclei_Å": 11.68, "layer_strain_when_freed_percent": {"least": 0.1, "greatest": 0.6}, "layer_spacing_in_the_crystal_Å": 9.41, "shortest_contact_between_layers_Å": 1.96}, "ground_state": {"method": "r²SCAN+rVV10", "program": "dft", "energy_above_hull_meV_per_atom": 151, "magnetic_order": "ferromagnetic", "kind_of_order_is_decided_in_this_method": false}, "notes_on_the_results": {"notes": ["The layer changes its shape when it's freed, with atoms moving by up to 0.9 Å.", "The layer's gap comes out indirect, with its valence top at Γ and its conduction bottom at k = (0.5, −0.5), but by under 0.1 eV, too little for the method to settle.", "In HSE06, by the DFT code, at the same positions and without spin–orbit coupling, the layer's gap is 2.75 eV. The crystal's gap in HSE06 is 2.98 eV.", "The remaining notes are on the crystal's structure and ground state.", "The magnetic order is undecided, since the lowest states are too close to rank with confidence. The spins lie 7.6 Å or more apart and hardly couple, so they would be paramagnetic at all but the lowest temperatures.", "The gap depends on the order: in r²SCAN+rVV10 and on the same k-points, another state, with opposed spins and no net moment, has a gap that is 0.06 eV wider."]}, "run_times": {"this_property": ["r²SCAN+rVV10 single point, 11 runs (71 atoms, spin-polarised): from 29 s to 2.0 min (both of those: 3×3×3 k-mesh) on 16 vCPUs (Intel Xeon), summing to 8.8 min.", "r²SCAN+rVV10 relaxation in a fixed cell, 6 runs (71 atoms, spin-polarised): from 65 s (3×3×3 k-mesh, 10 steps) to 2.5 min (9 k-points, cell with vacuum, 12 steps) on 16 vCPUs (Intel Xeon), summing to 10 min.", "r²SCAN+rVV10 single point with band energies, 2 runs (71 atoms, 9 k-points, spin-polarised, cell with vacuum): 1.7 min (bands at 42 k-points) and 2.6 min (bands at 57 k-points) on 16 vCPUs (Intel Xeon).", "HSE06 single point with band energies, 2 runs (71 atoms, spin-polarised): 2.4 min (12 k-points, bands at 3 k-points) and 5.4 min (4 k-points, bands at 2 k-points, cell with vacuum) on 32 vCPUs (Intel Xeon).", "Together these used 10 vCPU-hours."]}}